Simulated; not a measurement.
{"material": "amorphous SiO₂/largely crystalline HfO₂ with an oxide layer of 75% Mo and 25% Ti", "family": "dipole layers between amorphous silica and largely crystalline hafnia", "design": {"dopant": "Mo", "codopant": "Ti", "share": 25}, "added_cations_1e14_per_cm2": {"Mo": 5.44, "Ti": 1.81}, "method": "Learned potentials made this structure. NEP89 quenched the two films, and PET-MAD relaxed them, and then, with every mass set to 25 u, melted the middle of the stack at 5000 K, held it at 3200 K for 4.5 ps, cooled it to 1400 K in 9 ps and then to 100 K, and relaxed it. r²SCAN at 500 eV (PAW, Γ point, dipole correction) then relaxed it for up to 12 steps, towards 0.12 eV/Å. Atoms tagged 0 stayed where the potentials put them, and those tagged 2 moved as one body. The undoped stacks' and crystalline oxides' values were calculated beforehand in the DFT code, with the same PAW files. A threshold shift is the vacuum step of a blank, which is the same stack with a layer of HfO₂, less this stack's.", "check_against_measurements": "This method missed its check: for six elements, differences between mean shifts were 0.32 V off, where 0.25 was allowed and predicting no change gives 0.44. That supports a large change's direction, and not its size. The other quantities are unchecked. No measured shift was compared for Mo. Measured with Ti alone, in other stacks: about +0.25 V for 1 nm of its oxide (Maeng et al., Applied Physics Letters 96, 082905, 2010).", "limits": "There is no silicon channel, gate metal or fixed charge, and the layer was put at the interface by hand. The potentials have no explicit long-range electrostatics. PET-MAD's energies favour large dipoles more than r²SCAN's do, so it probably exaggerates differences between layers. The slab's free faces can set its gap. The melt's height is fixed by an assumed volume for each oxide, which the added thickness mostly repeats.", "note": "This is one small glass. Its step scatters from glass to glass by 0.6 to 1.2 V, depending on the layer, so only the mean of many is a prediction. A state's shares are as the DFT code divides it among the atoms, and another division would give other shares.", "zero_of_the_shifts": "The blank only adds HfO₂ to HfO₂, which should shift nothing, yet its vacuum step lies 0.26 ± 0.05 V from that of the stack with no layer, for an unknown cause. So the zero of these shifts is unsure by about that much, and those from the blank were mostly more negative than the measured ones.", "threshold_shift_of_all_cells_V": {"mean": -0.298, "standard_error": 0.073, "cells": 119, "mean_from_the_stack_with_no_layer": -0.015}, "r2SCAN": {"vacuum_step_hafnia_less_silica_eV": -1.878, "slab_gap_eV": 2.732, "highest_filled_state_shares": {"Si": 0.0, "O": 0.95, "Hf": 0.03, "Mo": 0.01, "Ti": 0.01}, "lowest_empty_state_shares": {"Si": 0.01, "O": 0.36, "Hf": 0.02, "Mo": 0.61, "Ti": 0.0}, "threshold_shift_V": 0.637, "largest_force_left_eV_per_angstrom": 0.067, "dopants": {"Mo": {"effective_coordination_number": 3.94, "oxygen_bond_angstrom": 1.786, "share_of_its_oxygens_on_Si": 0.19, "share_of_its_oxygens_on_Hf": 0.38}, "Ti": {"effective_coordination_number": 3.97, "oxygen_bond_angstrom": 1.807, "share_of_its_oxygens_on_Si": 0.5, "share_of_its_oxygens_on_Hf": 0.25}}, "Si_O_Si_bridges": 41, "oxygens_on_one_Si": 14, "O_O_bonds": 0}, "structure_from_the_learned_potentials": {"cell_angstrom": [10.5, 10.5, 30.0], "elements": "Si Si O O O O Si Si O Si Si Si O O Si O O O O O Si Si Si O Si Si O O Si Si O Si O O O O O Si Si O O O O O O O O O O O Si O Si O O O Si O O O Si O O O O O O O O Si Si O O O O O Hf Hf Hf O O O Hf O O O O O Hf O Hf O Hf O O O O Hf O O Hf O Hf Hf Hf O O Hf Hf O Hf O O O O O Hf O O O O O Hf Hf Hf O Hf O Hf O O O O O O Hf O O O O O Hf O Hf O Mo O Mo O O Mo O Ti O O O O O O O O O O Ti O O O O Mo O O O Mo Mo", "tags": "111011101000100000101010100111110001000011100110010010100101111001100101112111111212122221212121122212221112112222121112212121122211112222221121111111111111111111111111111111", "positions_angstrom": [[2.316, 1.145, 10.989], [8.367, 0.768, 8.97], [1.79, 5.851, 9.514], [2.651, 1.291, 7.024], [9.046, 4.027, 13.288], [1.002, 5.122, 11.967], [1.027, 0.401, 17.522], [8.625, 1.405, 5.915], [6.537, 4.627, 13.984], [2.862, 2.906, 6.955], [1.826, 6.92, 8.308], [10.411, 3.842, 5.865], [3.708, 8.722, 13.623], [6.499, 3.457, 7.188], [7.624, 4.631, 7.232], [4.256, 3.054, 6.034], [7.015, 5.874, 6.408], [8.949, 10.359, 5.492], [5.693, 5.972, 9.948], [7.37, 8.236, 5.367], [9.959, 1.163, 10.636], [3.783, 0.12, 7.062], [3.95, 3.4, 9.842], [3.461, 9.398, 6.031], [5.697, 7.458, 10.557], [7.291, 8.768, 8.573], [8.755, 1.414, 7.558], [7.752, 9.711, 17.588], [8.666, 0.22, 16.673], [6.663, 4.68, 9.946], [9.949, 1.028, 12.224], [3.999, 7.303, 12.852], [2.096, 7.242, 5.162], [6.136, 8.044, 7.683], [7.091, 1.838, 5.429], [5.484, 7.4, 12.172], [9.135, 4.276, 6.778], [0.604, 6.722, 5.649], [6.324, 7.329, 6.219], [3.176, 3.6, 8.413], [4.839, 8.856, 16.219], [0.96, 1.653, 10.219], [8.61, 1.984, 10.08], [7.843, 4.937, 8.796], [9.776, 2.42, 5.283], [7.113, 8.104, 10.047], [1.764, 8.343, 9.101], [1.421, 3.504, 6.448], [3.222, 7.095, 7.484], [3.594, 1.93, 10.42], [3.409, 7.758, 6.006], [8.639, 8.682, 7.614], [7.485, 3.889, 12.892], [4.869, 7.239, 5.498], [4.361, 8.199, 10.068], [10.0, 7.893, 5.384], [8.78, 8.806, 5.965], [2.576, 10.056, 10.848], [7.026, 10.352, 8.821], [7.323, 4.492, 11.404], [2.241, 5.599, 11.051], [5.396, 0.355, 13.98], [3.392, 4.461, 10.934], [5.224, 0.85, 6.838], [3.758, 9.966, 8.523], [7.995, 0.153, 15.19], [5.57, 3.48, 9.708], [0.204, 5.249, 5.028], [0.657, 6.54, 7.266], [3.09, 9.094, 9.665], [5.748, 2.313, 6.316], [9.572, 10.373, 9.674], [10.228, 10.242, 16.78], [3.335, 5.002, 20.02], [7.928, 2.516, 24.966], [3.76, 2.629, 18.3], [7.58, 9.653, 19.68], [4.9, 4.031, 20.831], [7.566, 5.727, 19.603], [7.802, 7.664, 15.581], [3.81, 9.796, 20.552], [2.678, 6.021, 24.96], [9.99, 7.664, 20.876], [10.37, 2.519, 24.909], [4.116, 3.653, 15.562], [7.93, 6.015, 24.961], [2.671, 9.52, 24.964], [10.323, 7.772, 22.952], [9.074, 7.768, 24.539], [2.035, 1.359, 12.571], [6.487, 9.516, 23.439], [8.68, 3.918, 19.554], [9.075, 0.765, 24.541], [0.98, 5.999, 21.323], [7.601, 4.262, 23.149], [5.953, 8.184, 19.018], [8.733, 1.807, 17.188], [3.822, 0.767, 24.539], [5.074, 0.766, 22.954], [7.603, 0.764, 23.153], [10.248, 0.673, 20.859], [5.074, 7.765, 22.952], [3.822, 7.769, 24.536], [3.824, 4.268, 24.541], [2.169, 9.217, 19.545], [6.269, 9.528, 21.306], [0.557, 2.514, 21.255], [1.238, 6.021, 23.433], [6.384, 7.802, 17.002], [6.172, 4.161, 19.258], [6.488, 6.015, 23.438], [7.602, 7.767, 23.151], [5.074, 4.266, 22.956], [10.325, 0.767, 22.953], [1.076, 9.491, 21.288], [10.37, 6.02, 24.906], [10.353, 2.984, 16.146], [2.599, 6.067, 17.571], [0.732, 4.748, 19.04], [2.352, 7.771, 23.145], [2.353, 0.77, 23.148], [4.109, 0.765, 16.247], [6.487, 2.513, 23.439], [7.38, 2.446, 18.822], [1.235, 9.52, 23.434], [8.607, 1.06, 19.78], [4.965, 0.933, 20.88], [10.366, 9.52, 24.908], [1.238, 2.519, 23.436], [2.676, 2.52, 24.965], [6.012, 6.101, 21.092], [9.27, 4.634, 16.476], [8.938, 5.878, 21.131], [2.252, 8.097, 15.706], [5.112, 9.516, 24.906], [9.075, 4.264, 24.536], [5.118, 2.516, 24.913], [5.12, 6.02, 24.912], [7.923, 9.516, 24.972], [2.352, 4.269, 23.149], [3.266, 7.489, 19.877], [10.294, 4.346, 20.808], [10.324, 4.265, 22.951], [4.988, 7.947, 20.752], [7.674, 6.262, 17.674], [3.309, 9.327, 15.35], [3.752, 2.434, 20.966], [4.513, 2.351, 16.801], [3.985, 6.092, 13.913], [8.366, 7.729, 19.648], [7.036, 0.564, 13.627], [9.057, 9.517, 21.125], [0.079, 4.938, 13.533], [0.763, 0.323, 19.156], [7.399, 9.962, 12.41], [1.207, 1.955, 17.138], [2.104, 0.228, 14.884], [9.94, 6.379, 14.468], [5.425, 6.188, 16.318], [10.154, 1.565, 14.759], [6.341, 2.523, 21.326], [2.31, 9.891, 17.583], [0.907, 4.002, 14.797], [5.066, 5.128, 14.968], [7.149, 2.293, 12.943], [6.146, 0.817, 19.258], [0.239, 9.443, 13.578], [2.84, 6.937, 11.773], [9.095, 6.464, 16.133], [6.286, 2.487, 17.057], [10.217, 7.299, 17.037], [0.861, 7.632, 19.33], [2.079, 5.97, 19.157], [0.688, 0.557, 13.657]]}, "structure_after_r2SCAN": {"cell_angstrom": [10.5, 10.5, 30.0], "elements": "Si Si O O O O Si Si O Si Si Si O O Si O O O O O Si Si Si O Si Si O O Si Si O Si O O O O O Si Si O O O O O O O O O O O Si O Si O O O Si O O O Si O O O O O O O O Si Si O O O O O Hf Hf Hf O O O Hf O O O O O Hf O Hf O Hf O O O O Hf O O Hf O Hf Hf Hf O O Hf Hf O Hf O O O O O Hf O O O O O Hf Hf Hf O Hf O Hf O O O O O O Hf O O O O O Hf O Hf O Mo O Mo O O Mo O Ti O O O O O O O O O O Ti O O O O Mo O O O Mo Mo", "tags": "111011101000100000101010100111110001000011100110010010100101111001100101112111111212122221212121122212221112112222121112212121122211112222221121111111111111111111111111111111", "positions_angstrom": [[2.377, 1.062, 11.044], [8.403, 0.731, 8.966], [1.798, 5.868, 9.535], [2.651, 1.291, 7.024], [9.202, 3.854, 13.238], [1.109, 5.054, 12.012], [1.082, 0.109, 17.572], [8.625, 1.405, 5.915], [6.725, 4.531, 13.937], [2.862, 2.906, 6.955], [1.826, 6.92, 8.308], [10.411, 3.842, 5.865], [3.739, 8.581, 13.801], [6.499, 3.457, 7.188], [7.624, 4.631, 7.232], [4.256, 3.054, 6.034], [7.015, 5.874, 6.408], [8.949, 10.359, 5.492], [5.786, 5.921, 10.109], [7.37, 8.236, 5.367], [10.001, 1.019, 10.662], [3.783, 0.12, 7.062], [3.961, 3.387, 9.839], [3.461, 9.398, 6.031], [5.73, 7.45, 10.578], [7.291, 8.768, 8.573], [8.755, 1.414, 7.558], [7.838, 9.408, 17.667], [8.732, -0.102, 16.714], [6.71, 4.614, 9.972], [10.004, 0.8, 12.238], [4.043, 7.251, 12.887], [2.096, 7.242, 5.162], [6.136, 8.044, 7.683], [7.091, 1.838, 5.429], [5.492, 7.504, 12.187], [9.135, 4.276, 6.778], [0.604, 6.722, 5.649], [6.324, 7.329, 6.219], [3.176, 3.6, 8.413], [4.916, 8.651, 16.394], [1.008, 1.532, 10.286], [8.678, 1.891, 10.123], [7.843, 4.937, 8.796], [9.776, 2.42, 5.283], [7.128, 8.103, 10.043], [1.773, 8.347, 9.098], [1.421, 3.504, 6.448], [3.222, 7.095, 7.484], [3.598, 1.939, 10.479], [3.409, 7.758, 6.006], [8.639, 8.682, 7.614], [7.635, 3.716, 12.866], [4.869, 7.239, 5.498], [4.382, 8.09, 9.983], [10.0, 7.893, 5.384], [8.78, 8.806, 5.965], [2.701, 9.987, 10.882], [7.026, 10.352, 8.821], [7.424, 4.277, 11.374], [2.29, 5.601, 11.058], [5.526, 0.196, 13.973], [3.452, 4.484, 10.912], [5.224, 0.85, 6.838], [3.758, 9.966, 8.523], [8.034, -0.182, 15.25], [5.58, 3.455, 9.688], [0.204, 5.249, 5.028], [0.657, 6.54, 7.266], [3.134, 9.046, 9.649], [5.748, 2.313, 6.316], [9.606, 10.294, 9.62], [10.291, 9.904, 16.86], [3.466, 4.773, 20.243], [8.057, 2.233, 25.056], [3.734, 2.63, 18.12], [7.734, 9.358, 19.764], [5.056, 3.751, 20.91], [7.7, 5.455, 19.684], [7.974, 7.402, 15.694], [3.956, 9.521, 20.628], [2.807, 5.738, 25.049], [10.15, 7.384, 20.955], [10.498, 2.236, 24.998], [4.323, 3.429, 15.39], [8.059, 5.732, 25.051], [2.8, 9.237, 25.053], [10.452, 7.489, 23.042], [9.203, 7.485, 24.628], [2.09, 1.179, 12.65], [6.616, 9.233, 23.528], [8.814, 3.64, 19.621], [9.204, 0.482, 24.63], [1.112, 5.721, 21.418], [7.73, 3.98, 23.239], [6.119, 7.869, 19.119], [8.787, 1.48, 17.228], [3.95, 0.484, 24.628], [5.202, 0.483, 23.044], [7.732, 0.481, 23.242], [10.379, 0.392, 20.932], [5.203, 7.482, 23.042], [3.95, 7.486, 24.625], [3.953, 3.985, 24.63], [2.315, 8.955, 19.622], [6.419, 9.234, 21.388], [0.677, 2.231, 21.345], [1.367, 5.738, 23.522], [6.51, 7.537, 17.065], [6.309, 3.878, 19.349], [6.617, 5.732, 23.527], [7.731, 7.484, 23.24], [5.202, 3.984, 23.045], [10.454, 0.484, 23.043], [1.226, 9.223, 21.362], [10.499, 5.737, 24.996], [10.402, 2.664, 16.108], [2.828, 5.696, 17.715], [0.88, 4.476, 19.136], [2.48, 7.489, 23.234], [2.482, 0.488, 23.237], [4.128, 0.588, 16.243], [6.616, 2.23, 23.528], [7.513, 2.159, 18.852], [1.364, 9.238, 23.523], [8.748, 0.776, 19.846], [5.129, 0.643, 20.955], [10.495, 9.238, 24.998], [1.367, 2.237, 23.525], [2.805, 2.237, 25.054], [6.167, 5.824, 21.192], [9.261, 4.282, 16.462], [9.083, 5.604, 21.207], [2.402, 7.739, 15.901], [5.241, 9.233, 24.996], [9.204, 3.982, 24.626], [5.247, 2.233, 25.002], [5.249, 5.737, 25.002], [8.052, 9.234, 25.061], [2.481, 3.986, 23.239], [3.433, 7.243, 19.904], [10.418, 4.062, 20.881], [10.453, 3.983, 23.04], [5.13, 7.661, 20.83], [7.746, 5.968, 17.753], [3.346, 9.068, 15.562], [3.922, 2.141, 20.867], [4.593, 2.192, 16.726], [4.11, 5.948, 13.834], [8.562, 7.45, 19.704], [7.172, 0.372, 13.655], [9.2, 9.235, 21.215], [0.242, 4.712, 13.579], [0.871, 0.019, 19.215], [7.506, 9.798, 12.409], [1.207, 1.66, 17.18], [2.036, -0.117, 15.011], [10.116, 6.114, 14.584], [5.554, 5.984, 16.258], [10.164, 1.221, 14.778], [6.473, 2.235, 21.44], [2.41, 9.641, 17.627], [1.017, 3.667, 14.807], [5.206, 4.968, 14.869], [7.307, 2.128, 13.033], [6.297, 0.541, 19.337], [0.387, 9.155, 13.383], [2.871, 6.939, 11.803], [9.208, 6.131, 16.204], [6.342, 2.25, 17.14], [10.346, 6.849, 17.19], [1.04, 7.348, 19.419], [2.238, 5.68, 19.276], [0.767, 0.263, 13.653]]}, "run_times": ["melt and quench of 2 cells with the learned potential PET-MAD, 64 runs (174 atoms): 2,381 to 6,620 s each on 4 vCPUs (AMD EPYC, Intel Xeon).", "r²SCAN relaxation, 127 runs (174 atoms): 99 to 1,526 s each on 16 vCPUs (AMD EPYC, Intel Xeon).", "HSE06 single point, 4 runs (174 atoms): 614 to 946 s each on 16 vCPUs (AMD EPYC, Intel Xeon)."]}